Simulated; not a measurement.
{"formula": "SrWO4", "space_group": "I4_1/a", "property": "a calculation that gave no result", "of": "the paramagnet's gap, local moments and mass enhancement, from its d electrons' repulsion", "method": {"name": "DFT+DMFT, starting from the crystal as relaxed in r²SCAN", "program": "Quantum ESPRESSO 7.5", "settings": {"double_counting": "following", "kelvin": 600, "anion_u": true}, "in_general": "Dynamical mean-field theory solves open d shells' density–density repulsion by quantum Monte Carlo, without magnetic order, spin–orbit coupling or correlations between atoms. It starts from DFT, with a fixed U lowering anions' p levels. U is from linear response (±0.5 eV), and J 70% of the atom's. Gaps are mostly within 1 eV of measurement (Fe₂O₃'s is nearly doubled), γ within about threefold. Some Mott insulators stay metallic. Its bands are r²SCAN's, or PBEsol's if that loop fails, lets a d count run away or loses a high spin. In our tests its gaps on r²SCAN's and PBEsol's bands differed by up to about 0.8 eV, either way. On r²SCAN's its γ was lower in 9 of 10 metals, typically by 15%, and so further below measurement in 8. On r²SCAN's bands over a third of the high-spin oxides of Mn, Fe and Co didn't settle, and so got no values. On PBEsol's, the fluoride MnF₂'s gap is 2 to 4 eV too narrow. Quantum ESPRESSO gives the bands and U. TRIQS gives the orbitals and lattice sums, and w2dynamics the Monte Carlo, which TRIQS repeats. Our own scripts run the loop, fit the self-energy, and derive gaps, masses and γ."}, "notes": ["Its times may leave out other runs that it had begun."], "structure": {"origin_choice": 2, "cell": {"a": 5.431, "c": 11.93}, "sites": [["Sr", "4a", 0, 0.25, 0.125], ["W", "4b", 0, 0.25, 0.625], ["O", "16f", 0.1411, 0.015, 0.7076]], "relaxed_in": "r²SCAN", "starting_structure": "a calculated one from the Materials Project"}, "notes_on_the_results": {"notes": ["In PBEsol without spin, the d shell of W has under 0.25 states in the nearest 1.5 eV of the filled bands or of the empty ones. That is this method's cut-off, so it finds no open shell to correlate."]}, "run_times": {"this_calculation": ["Quantum ESPRESSO, PBEsol ground state with its orbital projections (12 atoms): 21 s on 16 vCPUs (AMD EPYC)."]}}